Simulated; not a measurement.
{"formula": "TiSnO4", "space_group": "Cmmm", "property": "point defect", "of": {"defect": "O vacancy", "site": ["O", "4j", 0, 0.1871, 0.5]}, "method": {"name": "DD-RSH-CAM supercell at one k-point, with the atoms held where r²SCAN left them after a search in PBEsol, and corrected for its size", "program": "VASP 6.6.1, with our DFT code for the band gap and the permittivities, and pydefect 0.10.1 for the correction", "known_error": "Seven anion vacancies' levels were 0.2 eV from measured ones on average."}, "notes": ["VASP then ran DD-RSH-CAM on four of the defect's structures and on the perfect cell, with the atoms held. Those are the states that were stable in r²SCAN or might become so, and the hybrid hasn't tested any other charge. The valence-band top is the perfect cell's highest level, moved by r²SCAN's step from its k-point to the true top, and the gap of 4.5 eV is DD-RSH-CAM's by our DFT code. These values leave out spin–orbit coupling, which hardly changes the ground state's gap. DD-RSH-CAM's share of exact exchange falls from 100% at short range to 19% at long range, which is the inverse of the crystal's electronic permittivity, and is half way between at 0.3 Å. Where a band edge is made of d levels whose shell isn't full, DD-RSH-CAM's gap can be far too wide: by 1 to 3 eV in the monoxides from MnO to NiO (Liu et al., 2020, J. Phys.: Condens. Matter 32, 015502). In our tests it is 0.7 eV too wide in TiO₂, whose shell is empty, and in LiCoO₂, whose cobalt has no moment, it is 6.5 eV where HSE06 gives 4.2.", "The remaining notes are on the crystal's structure and ground state.", "The gap in r²SCAN is typically 20 to 30% too narrow, by our tests."], "caution": "Some of these results are doubtful; see the notes after them.", "structure": {"cell": {"a": 6.619, "b": 6.643, "c": 3.071}, "sites": [["Ti", "2a", 0, 0, 0], ["Sn", "2c", 0.5, 0, 0.5], ["O", "4g", 0.2969, 0, 0], ["O", "4j", 0, 0.1871, 0.5]], "relaxed_in": "r²SCAN", "starting_structure": "a calculated one from the Materials Project"}, "values": {"host_band_gap_eV": 4.49, "stable_charges": [2, 0], "further_charges_may_be_stable": true, "transition_levels": [{"charges": "+2/0", "above_valence_band_eV": 3.55, "below_conduction_band_eV": 0.94}]}, "ground_state": {"method": "r²SCAN", "program": "our DFT code", "energy_above_hull_meV_per_atom": 25, "magnetic_order": "none"}, "notes_on_the_results": {"notes": ["By its imaginary polar vibration the perfect crystal would distort at 0 K, and these numbers are for the undistorted form.", "Charges from +2 to 0 were calculated, in a supercell of 78 atoms whose images lie 9.9 Å apart. There, at one mean-value k-point, away from Γ, VASP relaxed seven defect structures with PBEsol, and then, with r²SCAN, the best at each charge that the defect held. A relaxation stops, often at its first step in the second functional, once it is predicted to gain under 4 meV more in the first or 8 meV in the second, and that gain is counted. One that runs out of steps may have up to 50 meV left. The size correction (after Kumagai and Oba) uses a static permittivity taken as 19 to over 200 by axis. In our DFT code's perturbation theory with r²SCAN a polar vibration is imaginary, at 105i cm⁻¹, so the crystal has no static permittivity of its own, and that vibration is taken as real and very soft. Of two sites it is on the one that is lowest at a charge of +2, by 1.07 eV in PBEsol. Its other charges were started only there, and on another site its levels may differ.", "As the Fermi level rises through the gap, the defect's charge goes from +2 to 0. (+2/0) lies 3.55 eV above the valence-band top and 0.94 eV below the conduction-band bottom. It takes more than one electron at once, but there the charge +1 lies 0.06 eV higher, so near that a negative U isn't shown. No negative state was found to be stable in the gap.", "Counting from the valence-band top, the study from r²SCAN's energies, in HSE06's gap of 3.4 eV, has (+2/0) at 2.69 eV. That puts (+2/0) 0.71 eV below HSE06's conduction-band bottom.", "At a charge of +2, its 2 nearest Ti (at first 1.98 Å away) move about 0.3 Å outwards, and its nearest Sn (at first 2.08 Å away) moves about 0.25 Å outwards. At a charge of 0, its 2 nearest Ti (at first 1.98 Å away) move about 0.25 Å outwards, and its nearest Sn (at first 2.08 Å away) moves about 0.8 Å inwards.", "At a charge of +1, DD-RSH-CAM leaves a force of 1.0 eV/Å, net of any in the perfect cell, on an atom of a localised state that misses being stable by 0.06 eV, so that state might gain up to some tenths of an eV by relaxing.", "No run was made at a negative charge, since the search stops where PBEsol shows no level of the defect's own for more electrons, so such a state isn't ruled out."]}, "run_times": {"this_property": ["Our DFT code, r²SCAN DFPT permittivity and Born charges with their ground state (6 atoms, 192 k-points, further k-points of its own for the field's response): 12 s on 4 vCPUs (AMD EPYC).", "Our DFT code, RPA@r²SCAN dielectric matrix at one q-point with its ground state (6 atoms, 8 k-points, 606 empty bands, 150 eV screening cutoff): 6 s on 4 vCPUs (AMD EPYC).", "Our DFT code, DD-RSH-CAM single point (6 atoms, 128 k-points): 13 s on 16 vCPUs (AMD EPYC).", "Our DFT code, r²SCAN single point (6 atoms, 128 k-points): 4 s on 4 vCPUs (Intel Xeon 6975P-C).", "Our DFT code, HSE06 single point (6 atoms, 128 k-points): 7 s on 16 vCPUs (Intel Xeon).", "Our DFT code, r²SCAN single point with band energies (6 atoms, 250 k-points, bands at 4 k-points): 3 s on 4 vCPUs (AMD EPYC 9R45).", "Our DFT code, r²SCAN DFPT Γ-point phonons, permittivity and Born charges with their ground state (6 atoms, 192 k-points, further k-points of its own for the field's response): 20 s on 4 vCPUs (Intel Xeon 6975P-C).", "pydefect, finite-size charge corrections, 13 runs: 2 to 6 s each on 4 vCPUs, summing to 49 s.", "Its runs, timed or not, include those on the perfect crystal, and the semilocal search for the defect's structures."]}}